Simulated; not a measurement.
{"material": "amorphous Nb₅₁Ta₁₇Ti₁₂Te₂₀ oxide", "nominal_atomic_percent": {"Nb": 15.27, "O": 70.06, "Ta": 5.09, "Te": 5.99, "Ti": 3.59}, "how_its_cells_were_made": "The learned potential PET-MAD-S 1.6 cooled 6 melts of about 98 atoms (starting temperature 3100 to 3900 K) at 68 to 86 K/ps, with its pressure corrected to DFT's, to 45% of their starting temperature, and then to 300 K in a few ps. VASP, in r²SCAN+rVV10 without spin, then relaxed each glass's atoms and volume at 0 K. Springs kept the hot anions from pairing. So fast a quench leaves more disorder than a real glass has, and the composition may really crystallise or unmix.", "cell": "Number 6 of 6. One cell's values scatter about the glass's.", "atoms_in_the_cell": {"Nb": 15, "O": 68, "Ta": 5, "Te": 6, "Ti": 3}, "structure": {"method": "A learned potential's quench, last relaxed in r²SCAN+rVV10 by our DFT code.", "cubic_cell_side_angstrom": 11.234, "positions_angstrom": {"Nb": [[8.26, 2.04, 0.72], [5.39, 7.89, 10.7], [0.9, 3.05, 8.27], [5.54, 2.44, 4.67], [9.98, 8.6, 9.0], [6.58, 8.25, 7.74], [3.56, 10.29, 9.54], [5.21, 0.93, 1.08], [11.05, 9.45, 5.54], [8.68, 3.02, 4.32], [3.19, 6.07, 0.71], [11.16, 8.26, 1.05], [5.03, 5.79, 5.65], [4.12, 1.66, 7.52], [0.15, 0.65, 10.34]], "O": [[8.42, 3.44, 10.73], [1.3, 3.71, 2.02], [3.77, 8.96, 10.86], [0.96, 1.07, 1.11], [1.68, 7.06, 0.71], [10.91, 7.14, 2.47], [3.46, 6.5, 5.16], [9.11, 9.46, 5.09], [8.15, 0.21, 6.68], [4.99, 7.43, 7.05], [7.17, 8.98, 3.55], [6.33, 2.35, 0.64], [4.54, 11.23, 8.04], [5.57, 10.47, 2.07], [3.99, 1.81, 5.61], [3.77, 9.38, 5.57], [2.02, 11.15, 10.07], [4.8, 4.93, 7.48], [10.08, 7.27, 5.36], [8.24, 9.04, 8.68], [7.31, 1.49, 4.69], [6.23, 6.8, 4.67], [9.41, 9.18, 1.39], [3.27, 5.38, 2.53], [3.47, 1.74, 1.17], [10.66, 10.18, 9.93], [10.94, 1.43, 8.7], [5.5, 9.13, 9.07], [4.63, 4.18, 4.73], [8.64, 2.75, 2.38], [4.42, 2.71, 9.1], [1.0, 5.59, 4.13], [0.36, 11.09, 6.24], [1.41, 1.43, 3.84], [6.8, 8.6, 0.48], [9.94, 1.54, 4.65], [1.06, 9.72, 1.27], [7.46, 0.16, 0.66], [9.82, 1.19, 0.08], [7.89, 4.63, 8.42], [9.9, 4.41, 4.37], [10.6, 7.67, 10.64], [1.16, 2.57, 10.28], [10.65, 4.25, 8.44], [0.15, 10.26, 3.7], [9.67, 6.67, 8.61], [4.8, 7.0, 1.09], [3.08, 4.27, 11.16], [2.3, 1.69, 7.81], [5.21, 1.9, 3.01], [2.74, 9.32, 8.1], [0.59, 2.95, 6.35], [6.88, 9.2, 6.14], [7.76, 6.87, 6.72], [8.3, 11.1, 3.12], [8.79, 3.0, 6.51], [6.12, 2.21, 6.91], [1.35, 8.44, 5.35], [10.88, 8.88, 7.43], [3.13, 10.58, 3.12], [3.96, 6.39, 10.03], [5.88, 4.51, 10.25], [8.58, 6.55, 3.51], [5.61, 10.88, 4.63], [6.6, 6.92, 9.42], [2.3, 4.34, 8.52], [4.78, 0.19, 10.69], [7.06, 3.88, 4.63]], "Ta": [[4.12, 4.59, 9.18], [7.57, 10.78, 4.85], [8.02, 7.66, 4.89], [1.39, 11.15, 2.63], [7.7, 9.84, 1.76]], "Te": [[2.89, 8.06, 6.61], [7.59, 5.2, 10.24], [2.2, 4.29, 3.62], [7.84, 1.82, 7.6], [9.4, 5.29, 7.39], [4.62, 9.53, 3.72]], "Ti": [[10.41, 6.16, 3.96], [2.05, 2.73, 0.65], [0.33, 1.46, 5.33]]}}, "density": {"method": "The volume that VASP's r²SCAN+rVV10 gave after the learned potential's quench.", "known_error": "It was 4% from the measured density (root mean square) in 45 oxide glasses and dense films.", "g_per_cm3": 5.03}, "thermal_conductivity": {"method": "Calculated by the harmonic theory of Allen and Feldman, in r²SCAN+rVV10 without spin, by our plane-wave PAW DFT code. That relaxed the cell's atoms again at its volume, to 0.003 eV/Å, and found its force constants by perturbation theory, at 500 eV and Γ. They were interpolated to 4×4×4 wavevectors, with the long-ranged forces of the Born charges. A mode's diffusivity sums its couplings to the others by the heat flux, and we gave that sum's delta function a Gaussian's standard deviation of 1.1 meV, which is four spacings of the lower half of the modes. The modes have Bose–Einstein statistics, and the structure is frozen at every temperature. Anharmonicity, the long free paths of sound waves, any electrons' heat and a film's interfaces are left out.", "known_error": "It usually reads low, and it failed its check on films. For about 55 bulk oxide glasses at room temperature, it gave a median 0.8 of the measured value, and 0.65 to 1.1 for eight in ten. About a quarter of those were measured as diffusivities, which we multiplied by our own heat capacities. For 19 oxide and nitride films the median was 0.8 too, but that range was 0.5 to 1.6, and it predicted the changes between one laboratory's films no better than assuming none. In–Zn and In–Ga–Zn oxides read 0.45 to 0.75, and no oxide of Hf or Zr could be checked. Other temperatures are nearly unchecked, and the cold values can be much lower still, as Si₃N₄'s was at 100 K.", "cautions": ["Some of these results are doubtful; see the notes after them."], "at_300_k_w_per_m_k": 0.756, "along_x_y_and_z_at_300_k_w_per_m_k": [0.777, 0.739, 0.752], "by_temperature_w_per_m_k": {"100 K": 0.409, "150 K": 0.548, "200 K": 0.642, "250 K": 0.708, "300 K": 0.756, "400 K": 0.817, "500 K": 0.853, "600 K": 0.875}, "notes_on_the_results": {"cautions": ["In this cell, some interpolated modes away from Γ are imaginary, and are left out."]}}, "dielectric_response": {"method": "Perturbation theory in r²SCAN+rVV10 by our DFT code, on a shifted 2×2×2 mesh, with the ions' part from the harmonic modes at Γ. One soft mode can dominate that part in a cell.", "known_error": "These weren't themselves checked against measurements. In 356 oxide cells both constants were a median 2% above those of a method in VASP, whose static constant erred by about 25% against measured oxides. That one was 1.6 to 1.8 times too high for five of nine films with much La or Zr, and only 0.4 to 0.6 of the four highest measured constants, those of Nb₂O₅, SrTa₂O₆, LaLuO₃ and a bismuth borate.", "electronic_dielectric_constant": 4.59, "static_dielectric_constant": 29.5, "mean_born_charges_e": {"Nb": 6.57, "O": -2.56, "Ta": 6.4, "Te": 4.68, "Ti": 5.25}}, "run_times": ["r²SCAN+rVV10 relaxation, perturbation theory with a field and Allen–Feldman sums in our DFT code (97 atoms): 521 s on 16 vCPUs (AMD EPYC)."]}